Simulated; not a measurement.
{"formula": "ZrMo2O8", "space_group": "C2/m", "property": "pair of antisites", "of": {"defect": "Mo and Zr on each other's sites", "charge": 0}, "method": {"name": "r²SCAN+rVV10 supercell, relaxed in a fixed cell", "program": "dft", "known_error": "It wasn't checked against measurement; in seven tests a larger cell changed it by up to 0.34 eV, and may change it by more where the two atoms aren't neighbours or leave their sites."}, "notes": ["Two nearby atoms of unlike elements, from among Mo and Zr, were exchanged in a supercell of 66 atoms that repeats every 10.3 Å, and all atoms were relaxed in the fixed cell.", "Only the neutral defect was calculated, though in a crystal with a gap a charged one may cost less.", "The remaining notes are on the crystal's structure and ground state.", "In a wide-gap oxide of Ti, V, Nb, Ta, Mo or W, the gap in r²SCAN+rVV10 is typically 0 to 15% below the measured edge of absorption, by our tests."], "caution": "The crystal's structure or ground state is in some doubt; see the notes after the results.", "values": {"energy_to_exchange_two_nearby_atoms_eV": 2.65}, "structure": {"cell": {"a": 9.713, "b": 6.024, "c": 5.383, "beta": 94.35}, "sites": [["Zr", "2a", 0, 0, 0], ["Mo", "4i", 0.3452, 0, 0.3172], ["O", "4i", 0.1612, 0, 0.284], ["O", "4i", 0.3882, 0, 0.6325], ["O", "8j", 0.107, 0.2446, 0.8243]], "relaxed_in": "r²SCAN+rVV10", "starting_structure": "a calculated one from the Materials Project"}, "ground_state": {"method": "r²SCAN+rVV10", "program": "dft", "energy_above_hull_meV_per_atom": 26, "magnetic_order": "none"}, "notes_on_the_results": {"notes": ["The cheapest pair is Mo–Zr (3.65 Å), whose exchange takes 2.65 eV.", "The mean distance to the atoms that were nearest to each site goes from 1.77 to 1.96 Å with Zr on Mo's site (4 O) and from 2.08 to 1.92 Å with Mo on Zr's site (6 O, which end at 1.76 to 2.04 Å). The distances that shorten by 0.4 Å or more, to under 3.6 Å, are 1 Mo–O from 2.58 to 1.84 Å and 2 O–O from 3.01 to 2.60 Å.", "The crystal's gap in r²SCAN+rVV10 is 3.31 eV, and the swap leaves 2.0 empty states in it, about 2.5 eV above the valence band.", "A learned potential (PET-OMat) gave DFT its first guesses, and found no other low minimum by pushing the atoms around this pair, leaving aside any in which it goes back. Also relaxed: Mo–Zr (3.83 Å), 0.40 eV higher.", "The remaining notes are on the crystal's structure and ground state.", "The crystal's relaxation moved far from the starting structure.", "The crystal lies 26 meV per atom above another structure of this formula, a measured one (COD 1540280) in space group C2/c."]}, "run_times": {"this_property": ["The learned potential PET-OMat, relaxations of a supercell with an antisite pair (66 atoms, 2 defect positions): 2.0 min on 16 vCPUs (AMD EPYC).", "r²SCAN+rVV10 relaxation in a fixed cell, 3 runs (66 atoms, 8 k-points): from 29 s (7 steps) to 37 s (8 steps) on 16 vCPUs (AMD EPYC), summing to 1.7 min.", "r²SCAN+rVV10 single point, 5 runs (66 atoms): from 25 s (8 k-points, spin-polarised) to 40 s (3×3×3 k-mesh) on 16 vCPUs (AMD EPYC), summing to 2.8 min.", "r²SCAN+rVV10 single point, 2 runs (11 atoms): 8 s (48 k-points) and 14 s (162 k-points) on 4 vCPUs (AMD EPYC).", "Together these used 1.8 vCPU-hours.", "Its runs, timed or not, include those on the perfect crystal."]}}